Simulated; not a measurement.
{"formula": "K2SrNp2O7", "space_group": "I4/mmm", "property": "electric field gradients and quadrupole couplings", "method": {"name": "r²SCAN+U (U = 1 eV on Np)", "program": "dft", "known_error": "In our tests on 74 crystals, none a known magnet or with a U, 83 quadrupole couplings lay typically 10% from the measured ones, but small ones can be far off, and in four salts with nearly degenerate d orbitals Fe's Mössbauer splittings were mostly 1.6 to 3 times too large."}, "notes": ["The gradients are for atoms at rest. Vzz is the tensor's principal value of largest size. A coupling is the size of eQVzz/h, for the isotope's tabulated quadrupole moment Q (Stone, IAEA, INDC(NDS)-0833, 2021). A site's number counts its element's sites in the structure's order.", "Spin–orbit coupling is left out, which can move the gradients at and beside Np. In our tests it moved some heavy elements' by next to nothing, and Bi's in Bi₂Se₃ by over half.", "The gradients are those of the magnetic state, whose order, uneven filling of the orbitals or slight distortion can give a site a gradient or an asymmetry that the structure's symmetry forbids. Where it makes a site's atoms differ, the largest is given. An NQR line leaves out the hyperfine field of that order, which would split it.", "The remaining notes are on the crystal's structure and ground state.", "The ground state's moments on neptunium are the spins alone, without the orbital moments that spin–orbit coupling brings. The real moments on neptunium, and their order, may be quite different, or they may vanish.", "With spin–orbit coupling a gap in r²SCAN+U is usually too narrow, so it needn't be nearer the real one than the gap without.", "r²SCAN+U can choose the wrong magnetic order, or give one to a crystal that really has none."], "caution": "The crystal's structure or ground state is in some doubt; see the notes after the results.", "structure": {"cell": {"a": 4.344, "c": 21.713}, "sites": [["K", "4e", 0, 0, 0.1906], ["Sr", "2a", 0, 0, 0], ["Np", "4e", 0, 0, 0.4025], ["O", "2b", 0, 0, 0.5], ["O", "4e", 0, 0, 0.3122], ["O", "8g", 0, 0.5, 0.0854]], "relaxed_in": "r²SCAN+U (U = 1 eV on Np)", "starting_structure": "a calculated one from the Alexandria database"}, "values": {"sites": {"K": {"Vzz_1e21_V_per_m2": -1.3, "asymmetry": 0.02, "Vzz_axis": "along c (towards a neighbouring O)", "isotope": "39K", "quadrupole_coupling_size_MHz": 1.89, "highest_NQR_line_MHz": 0.946}, "Sr": {"Vzz_1e21_V_per_m2": -0.62, "asymmetry": 0.11, "isotope": "87Sr", "quadrupole_coupling_size_MHz": 4.57, "highest_NQR_line_MHz": 0.761}, "Np": {"Vzz_1e21_V_per_m2": null}, "O1": {"Vzz_1e21_V_per_m2": 3.99, "asymmetry": 0.0, "isotope": "17O", "quadrupole_coupling_size_MHz": 2.47, "highest_NQR_line_MHz": 0.742}, "O2": {"Vzz_1e21_V_per_m2": 0.75, "asymmetry": 0.5, "isotope": "17O", "quadrupole_coupling_size_MHz": 0.464, "highest_NQR_line_MHz": 0.133}, "O3": {"Vzz_1e21_V_per_m2": -1.31, "asymmetry": 0.78, "isotope": "17O", "quadrupole_coupling_size_MHz": 0.812, "highest_NQR_line_MHz": 0.223}}}, "ground_state": {"method": "r²SCAN+U", "program": "dft", "energy_above_hull_meV_per_atom": 48, "magnetic_order": "antiferromagnetic"}, "notes_on_the_results": {"notes": ["In 10²¹ V/m², Vzz comes out as +15.3 (asymmetry 0.56) at Np. That isn't given as a value, since the f shell may be partly filled, and this calculation can't be relied on for which of its orbitals are filled.", "Among the atoms of K, Vzz lies along 2 different directions.", "The remaining notes are on the crystal's structure and ground state.", "An order of the f orbitals strains the crystal by up to 0.3% and shifts atoms by up to 0.06 Å, which is averaged out in the structure that is given.", "The electrons with a U may settle in several states, and this is the lowest that a search found in this cell."]}, "run_times": {"this_property": ["r²SCAN+U single point with electric field gradients (12 atoms, 200 k-points, spin-polarised): 2.1 min on 16 vCPUs (Intel Xeon)."]}}